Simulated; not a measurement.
{"formula": "RbKCuCl4", "space_group": "P2_1/m", "property": "effective masses", "method": {"name": "r²SCAN+rVV10 without spin–orbit coupling or phonons, as the bare bands' conductivity masses, averaged over each edge's carriers at 300 K", "program": "The DFT code and BoltzTraP2 26.3.1"}, "notes": ["A carrier's mass is the harmonic mean over directions.", "The distance to the next band is the least at one k-point, among the states within 0.1 eV of the edge.", "The masses are averaged over magnetic domains.", "The moments are held in their order, which a real crystal may have lost at 300 K. Another order, even of nearly the same energy, can halve or double a heavy mass.", "Values are capped at 50 mₑ. A heavier mass is only rough, and the interpolation's noise can make it far too light.", "The remaining notes are on the crystal's structure and ground state.", "Without a U, the gap in r²SCAN+rVV10 of a compound with moments on an open d shell can be several times too narrow.", "r²SCAN+rVV10 can choose the wrong magnetic order, or give one to a crystal that really has none."], "caution": "Some of these results are doubtful; see the notes after them.", "values": {"electron_mass_mₑ": 10, "electron_masses_by_direction_mₑ": {"along b": 3.6, "along c": "over 50", "normal to the bc plane": "over 50"}, "electron_density_of_states_mass_mₑ": 12, "effective_density_of_conduction_states_at_300_K_per_cm3": 1.1e+21, "distance_to_the_next_conduction_band_of_its_spin_eV": 0.0, "hole_mass_mₑ": 47, "hole_masses_by_direction_mₑ": {"at 16° from the normal to the ab plane": 30, "at 16° from a": 44, "along b": "over 50"}, "hole_density_of_states_mass_mₑ": 16, "effective_density_of_valence_states_at_300_K_per_cm3": 1.6e+21, "distance_to_the_next_valence_band_of_its_spin_eV": 0.03}, "structure": {"cell": {"a": 6.655, "b": 6.625, "c": 9.245, "beta": 109.97}, "sites": [["Rb", "2e", 0.1795, 0.25, 0.4083], ["K", "2e", 0.2922, 0.25, 0.9636], ["Cu", "2e", 0.6928, 0.25, 0.7853], ["Cl", "2e", 0.8693, 0.25, 0.0476], ["Cl", "2e", 0.9223, 0.25, 0.6533], ["Cl", "4f", 0.5342, 0.0031, 0.273]], "relaxed_in": "r²SCAN+rVV10", "starting_structure": "a calculated one from the Alexandria database"}, "ground_state": {"method": "r²SCAN+rVV10", "program": "dft", "energy_above_hull_meV_per_atom": 50, "magnetic_order": "antiferromagnetic"}, "notes_on_the_results": {"notes": ["Electrons: 3.62 mₑ along b, 60 along c and 450 normal to the bc plane, with a harmonic mean of 10.2. Their density-of-states mass, with all bands and valleys, is 12.5 mₑ. At the edge's own wavevector, the next band of its spin lies 0.04 eV higher. Among the states within 0.1 eV of the edge, that vertical distance falls to zero.", "Holes: 30.3 mₑ at 16° from the normal to the ab plane, 44.2 at 16° from a and 120 along b, with a harmonic mean of 46.6. Their density-of-states mass, with all bands and valleys, is 15.7 mₑ. At the edge's own wavevector, the next band of its spin lies 0.04 eV lower. Among the states within 0.1 eV of the edge, that vertical distance falls to about 0.03 eV.", "The gap of these bands, 0.47 eV, is well under HSE06's, 2.45, but HSE06 can overstate the gaps of such compounds, so either may be the nearer.", "The magnetic cell is twice as large as the crystal's primitive cell. That folds the bands, so the next band can be the same one, brought from another wavevector."], "on_the_method": {"known_error": "We have no test on magnets or on bands as narrow as its electrons' and holes', whose masses depend strongly on the functional, and whose real carriers often hop as small polarons."}}, "run_times": {"this_property": ["r²SCAN+rVV10 single point with band energies, 7 runs (28 atoms, 48 k-points, spin-polarised): from 45 s (bands at 1 k-point) to 4.3 min (bands at 160 k-points) on 16 vCPUs (Intel Xeon), summing to 20 min.", "BoltzTraP2, band interpolation and Boltzmann transport (28 atoms, 20 bands, 275 irreducible k-points): 7 s on 4 vCPUs (AMD EPYC).", "Together these used 5.4 vCPU-hours."]}}